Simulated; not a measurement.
{"formula": "C22H10Cl4N2", "space_group": "P-1", "property": "orbital make-up of the electronic states", "method": {"name": "r²SCAN+rVV10, with Löwdin's projections of the states", "program": "our DFT code", "known_error": "In our tests on 61 crystals, our DFT code and VASP agreed within 0.05 eV on a centre and 1 point on a share nine times in ten, but another choice of orbitals often changes a share by 10 to 60% of itself, and typically moves a centre by 0.1 eV, or by 0.3 for an early metal's d and 0.7 for a metal's p."}, "notes": ["Our DFT code projects the states on free atoms' orbitals, made orthogonal by Löwdin's method, and our own script averages over energy, so counts and shares are approximate.", "A shell's centre is the mean energy of the middle 80% of its filled states, over all its element's atoms, and its marks are the means around their 10% and 90% points. Its count includes its share of the bonds, so a formally empty shell has one too.", "Energies are from the valence-band top, and states are counted down to −12 eV. A shell may have gaps between its marks, so its centre is a mean and needn't be a level. Weight in a distant band can pull a mark far out, and the centre too.", "The shares of the highest filled and the lowest empty state are means over any states that are degenerate with them. Those within 0.3 eV can differ, since a flatter band nearby can outweigh that state.", "The rest of the states lies in shells that aren't named, such as most elements' outer s, or in no orbital, as between the atoms."], "caution": "Some of these results are doubtful; see the notes after them.", "values": {"filled_shells": {"C 2p": {"electrons_per_atom": 2.7, "centre_eV": -5.49, "lower_mark_eV": -10.1, "upper_mark_eV": -1.8}, "H 1s": {"electrons_per_atom": 0.7, "centre_eV": -6.17, "lower_mark_eV": -10.1, "upper_mark_eV": -3.3}, "N 2p": {"electrons_per_atom": 3.4, "centre_eV": -4.24, "lower_mark_eV": -5.1, "upper_mark_eV": -2.8}, "Cl 3p": {"electrons_per_atom": 5.0, "centre_eV": -4.48, "lower_mark_eV": -7.8, "upper_mark_eV": -2.5}}, "shares_within_0.3_eV_of_the_valence_band_top_percent": {"C 2p": 96, "Cl 3p": 2, "N 2p": 2, "the rest": 1}, "shares_within_0.3_eV_of_the_conduction_band_bottom_percent": {"C 2p": 71, "N 2p": 22, "Cl 3p": 4, "the rest": 3}, "shares_of_the_highest_filled_state_percent": {"C 2p": 98, "Cl 3p": 2, "the rest": 1}, "shares_of_the_lowest_empty_state_percent": {"C 2p": 69, "N 2p": 24, "Cl 3p": 3, "the rest": 4}}, "structure": {"cell": {"a": 7.146, "b": 8.536, "c": 8.716, "alpha": 66.1, "beta": 70.74, "gamma": 75.93}, "sites": [["C", "2i", -0.0023, 0.4512, 0.1759], ["C", "2i", -0.0027, 0.3963, 0.3529], ["C", "2i", 0.0845, 0.383, 0.9117], ["C", "2i", 0.0845, 0.3315, 0.0857], ["C", "2i", 0.0825, 0.2346, 0.4356], ["C", "2i", 0.1713, 0.1645, 0.1757], ["C", "2i", 0.1724, 0.1182, 0.3452], ["C", "2i", 0.3342, 0.8467, 0.8654], ["C", "2i", 0.4167, 0.6716, 0.9331], ["C", "2i", 0.4289, 0.5992, 0.1063], ["C", "2i", 0.4884, 0.5716, 0.8262], ["H", "2i", 0.0748, 0.5142, 0.5789], ["H", "2i", 0.0841, 0.1934, 0.5704], ["H", "2i", 0.1498, 0.292, 0.844], ["H", "2i", 0.2374, 0.076, 0.1056], ["H", "2i", 0.2415, 0.9916, 0.4131], ["N", "2i", 0.2683, 0.9897, 0.81], ["Cl", "2i", 0.3414, 0.724, 0.2326], ["Cl", "2i", 0.4743, 0.6612, 0.6158]], "relaxed_in": "r²SCAN+rVV10", "starting_structure": "a measured one from the Crystallography Open Database"}, "ground_state": {"method": "r²SCAN+rVV10", "program": "our DFT code", "energy_above_hull_meV_per_atom": 347, "magnetic_order": "none"}, "notes_on_the_results": {"notes": ["What a shell has below the lowest energy that is counted, as in the 2s bands of N, O and F, is left out, so its count can be short. That limit may run through a band here, so the marks and centres of C 2p and H 1s may depend on it.", "The remaining notes are on the crystal's structure and ground state.", "In our tests on crystals of molecules, so narrow a gap in r²SCAN+rVV10 was typically 25 to 40% narrower than HSE06's, which may itself be too narrow."]}, "run_times": {"this_property": ["Our DFT code, r²SCAN+rVV10 single point with density of states (38 atoms, 4×4×4 k-mesh, 504-point k-mesh for the density of states): 1.7 min on 16 vCPUs (AMD EPYC)."]}}